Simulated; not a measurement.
{"series": "Ions by the loss of Ph from SnPhX3, in the gas", "what_changes": "the ligand X", "about": "These values are gathered from the members' own records, and the series may have further members that aren't given here. A pair of members is compared in the methods that have both. The methods disagree on it if two put it in opposite orders, each by more than any stated margin, and it's otherwise too close to tell if one is within that margin. Signs are counted likewise. A percentage is null where the mean size is within the margin. Agreement between methods doesn't show that they're right.", "quantities": [{"quantity": "the threshold at 0 K of dissociative attachment, with the electron on what is lost, in eV", "methods_and_checks": ["A threshold is the least energy that an electron has to bring for the parts at rest, with no barrier or resonance calculated, and a negative one means that the step gives out energy. Single points in PySCF, in a triple-zeta basis with diffuse functions (quadruple zeta for CCSD(T)), on ωB97X-D3(BJ) structures, with a shared spin–orbit shift and, unless the value is vertical, zero-point energy. A member may never have been made. Each ion has the lowest form that any start reached. Other isomers weren't searched for, and may lie lower. Thresholds of attachment aren't checked against measurements."], "members": [{"member": "e⁻ + SnH3Ph → SnH3 + Ph⁻ (X = H)", "ωB97M-V": 2.18, "PBE0-D3(BJ)": 2.27, "r²SCAN-D4": 2.15, "B2GP-PLYP-D3(BJ)": 2.33, "CCSD(T)": 2.25}, {"member": "e⁻ + SnMe3Ph → SnMe3 + Ph⁻ (X = Me)", "ωB97M-V": 2.31, "PBE0-D3(BJ)": 2.38, "r²SCAN-D4": 2.24, "B2GP-PLYP-D3(BJ)": 2.44}, {"member": "e⁻ + SnPhCl3 → SnCl3 + Ph⁻ (X = Cl)", "ωB97M-V": 2.17, "PBE0-D3(BJ)": 2.23, "r²SCAN-D4": 2.09, "B2GP-PLYP-D3(BJ)": 2.31}], "agreement": {"margin": 0.05, "all methods": {"on_each_member's_sign": {"agree": 3, "disagree": 0}, "on_each_pair's_order": {"agree": 2, "disagree": 0, "too_close_to_tell": 1}}, "PBE0-D3(BJ) against ωB97M-V": {"on_each_member's_sign": {"agree": 3, "disagree": 0}, "on_each_pair's_order": {"agree": 2, "disagree": 0, "too_close_to_tell": 1}, "mean_difference": 0.0733, "mean_absolute_difference_as_percent_of_the_mean_size": 3.3, "mean_absolute_difference_in_changes_between_members_as_percent_of_their_mean_size": 21.4}, "r²SCAN-D4 against ωB97M-V": {"on_each_member's_sign": {"agree": 3, "disagree": 0}, "on_each_pair's_order": {"agree": 2, "disagree": 0, "too_close_to_tell": 1}, "mean_difference": -0.06, "mean_absolute_difference_as_percent_of_the_mean_size": 2.7, "mean_absolute_difference_in_changes_between_members_as_percent_of_their_mean_size": 35.7}, "B2GP-PLYP-D3(BJ) against ωB97M-V": {"on_each_member's_sign": {"agree": 3, "disagree": 0}, "on_each_pair's_order": {"agree": 2, "disagree": 0, "too_close_to_tell": 1}, "mean_difference": 0.14, "mean_absolute_difference_as_percent_of_the_mean_size": 6.3, "mean_absolute_difference_in_changes_between_members_as_percent_of_their_mean_size": 14.3}}}, {"quantity": "the threshold at 0 K of dissociative ionisation, in eV", "methods_and_checks": ["A threshold is the least energy that an electron has to bring for the parts at rest, with no barrier or resonance calculated, and a negative one means that the step gives out energy. Single points in PySCF, in a triple-zeta basis with diffuse functions (quadruple zeta for CCSD(T)), on ωB97X-D3(BJ) structures, with a shared spin–orbit shift and, unless the value is vertical, zero-point energy. A member may never have been made. Each ion has the lowest form that any start reached. Other isomers weren't searched for, and may lie lower. The check that follows covers only the members that are marked as within it. On 16 measured thresholds of dissociative ionisation (of halomethanes, three hydrides and three carbonyls), ωB97M-V is off by a mean of 0.25 eV (2.1%), which passes the limit of 3% that was set beforehand, as do its trends."], "members": [{"member": "e⁻ + SnH3Ph → SnH3⁺ + Ph + 2 e⁻ (X = H)", "ωB97M-V": 10.87, "PBE0-D3(BJ)": 10.82, "r²SCAN-D4": 10.75, "B2GP-PLYP-D3(BJ)": 10.95, "CCSD(T)": 10.99}, {"member": "e⁻ + SnMe3Ph → SnMe3⁺ + Ph + 2 e⁻ (X = Me)", "ωB97M-V": 9.74, "PBE0-D3(BJ)": 9.59, "r²SCAN-D4": 9.5, "B2GP-PLYP-D3(BJ)": 9.79}, {"member": "e⁻ + SnPhCl3 → SnCl3⁺ + Ph + 2 e⁻ (X = Cl)", "ωB97M-V": 11.96, "PBE0-D3(BJ)": 11.85, "r²SCAN-D4": 11.72, "B2GP-PLYP-D3(BJ)": 12.05}], "agreement": {"margin": 0.05, "all methods": {"on_each_member's_sign": {"agree": 3, "disagree": 0}, "on_each_pair's_order": {"agree": 3, "disagree": 0}}, "PBE0-D3(BJ) against ωB97M-V": {"on_each_member's_sign": {"agree": 3, "disagree": 0}, "on_each_pair's_order": {"agree": 3, "disagree": 0}, "mean_difference": -0.103, "mean_absolute_difference_as_percent_of_the_mean_size": 1.0, "mean_absolute_difference_in_changes_between_members_as_percent_of_their_mean_size": 4.5}, "r²SCAN-D4 against ωB97M-V": {"on_each_member's_sign": {"agree": 3, "disagree": 0}, "on_each_pair's_order": {"agree": 3, "disagree": 0}, "mean_difference": -0.2, "mean_absolute_difference_as_percent_of_the_mean_size": 1.8, "mean_absolute_difference_in_changes_between_members_as_percent_of_their_mean_size": 5.4}, "B2GP-PLYP-D3(BJ) against ωB97M-V": {"on_each_member's_sign": {"agree": 3, "disagree": 0}, "on_each_pair's_order": {"agree": 3, "disagree": 0}, "mean_difference": 0.0733, "mean_absolute_difference_as_percent_of_the_mean_size": 0.7, "mean_absolute_difference_in_changes_between_members_as_percent_of_their_mean_size": 1.8}}}, {"quantity": "the threshold at 0 K of dissociative attachment, with the electron on what remains, in eV", "methods_and_checks": ["A threshold is the least energy that an electron has to bring for the parts at rest, with no barrier or resonance calculated, and a negative one means that the step gives out energy. Single points in PySCF, in a triple-zeta basis with diffuse functions (quadruple zeta for CCSD(T)), on ωB97X-D3(BJ) structures, with a shared spin–orbit shift and, unless the value is vertical, zero-point energy. A member may never have been made. Each ion has the lowest form that any start reached. Other isomers weren't searched for, and may lie lower. Thresholds of attachment aren't checked against measurements."], "members": [{"member": "e⁻ + SnH3Ph → SnH3⁻ + Ph (X = H)", "ωB97M-V": 1.44, "PBE0-D3(BJ)": 1.36, "r²SCAN-D4": 1.16, "B2GP-PLYP-D3(BJ)": 1.57, "CCSD(T)": 1.48}, {"member": "e⁻ + SnMe3Ph → SnMe3⁻ + Ph (X = Me)", "ωB97M-V": 1.87, "PBE0-D3(BJ)": 1.82, "r²SCAN-D4": 1.58, "B2GP-PLYP-D3(BJ)": 1.94}, {"member": "e⁻ + SnPhCl3 → SnCl3⁻ + Ph (X = Cl)", "ωB97M-V": -0.8, "PBE0-D3(BJ)": -0.84, "r²SCAN-D4": -1.03, "B2GP-PLYP-D3(BJ)": -0.76}], "agreement": {"margin": 0.05, "all methods": {"on_each_member's_sign": {"agree": 3, "disagree": 0}, "on_each_pair's_order": {"agree": 3, "disagree": 0}}, "PBE0-D3(BJ) against ωB97M-V": {"on_each_member's_sign": {"agree": 3, "disagree": 0}, "on_each_pair's_order": {"agree": 3, "disagree": 0}, "mean_difference": -0.0567, "mean_absolute_difference_as_percent_of_the_mean_size": 4.1, "mean_absolute_difference_in_changes_between_members_as_percent_of_their_mean_size": 1.5}, "r²SCAN-D4 against ωB97M-V": {"on_each_member's_sign": {"agree": 3, "disagree": 0}, "on_each_pair's_order": {"agree": 3, "disagree": 0}, "mean_difference": -0.267, "mean_absolute_difference_as_percent_of_the_mean_size": 19.5, "mean_absolute_difference_in_changes_between_members_as_percent_of_their_mean_size": 2.2}, "B2GP-PLYP-D3(BJ) against ωB97M-V": {"on_each_member's_sign": {"agree": 3, "disagree": 0}, "on_each_pair's_order": {"agree": 3, "disagree": 0}, "mean_difference": 0.08, "mean_absolute_difference_as_percent_of_the_mean_size": 5.8, "mean_absolute_difference_in_changes_between_members_as_percent_of_their_mean_size": 3.4}}}]}